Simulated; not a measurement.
{"formula": "NdOCl", "space_group": "P4/nmm", "property": "large polarons", "method": {"name": "r²SCAN, by Fröhlich's model and Feynman's solution of it, from the band masses, the Born charges and the vibrations at Γ", "program": "our DFT code", "known_error": "In our tests on six simple semiconductors and halides, the electrons' coupling lay within 20% of the value that follows from measurements in five (listed by Devreese, arXiv:cond-mat/0004497) and was half of it in CuCl (whose measured phonon we took from memory), and holes, edges of d or f bands and compounds of Pb, Bi or Po weren't tested; none of those tests used our PAW files with 4f in the core."}, "notes": ["With 4f held in the core, the band edges are those of the other electrons, and the real crystal may have a 4f level between them.", "Masses are in electron masses, at the polar phonons' energy from each band edge, and α is the Fröhlich coupling. The model leaves out short-range forces, which can trap a carrier whatever its α.", "Here k is in the reciprocal vectors of the cell that is given.", "The remaining notes are on the crystal's structure and ground state.", "Nd is calculated as trivalent, with its 4f electrons held in the core, so their moment and levels are left out. Its PAW file is pslibrary's, regenerated with an added f projector that was set by agreement with VASP.", "The gap in r²SCAN is usually too narrow, but the 4f levels that are left out, above all Pr's and Tb's, can really lie inside a wide gap, and make the real one narrower still."], "caution": "Some of these results are doubtful; see the notes after them.", "structure": {"origin_choice": 2, "cell": {"a": 4.051, "c": 6.805}, "sites": [["Nd", "2c", 0.25, 0.25, 0.1739], ["O", "2a", 0.75, 0.25, 0], ["Cl", "2c", 0.25, 0.25, 0.6284]], "relaxed_in": "r²SCAN", "starting_structure": "a measured one from the Crystallography Open Database"}, "values": {"electron_frohlich_coupling": 2.25, "electron_polaron_binding_meV": 102, "electron_polaron_mass_m_e": 0.8, "hole_frohlich_coupling": null, "hole_polaron_binding_meV": null, "hole_polaron_mass_m_e": null, "mean_longitudinal_polar_phonon_meV": 44}, "ground_state": {"method": "r²SCAN", "program": "our DFT code", "energy_above_hull_meV_per_atom": 0, "magnetic_order_without_4f_moments": "none"}, "notes_on_the_results": {"notes": ["ε∞ is 4.07 and ε₀ is 13.6, and 1/ε∞ − 1/ε₀, as a mean over directions, is 0.172. The longitudinal polar modes that screen most lie between 18 and 67 meV. One mean stands for them only roughly.", "Electrons, at Γ: the conductivity mass is 0.51, and α uses ⟨√m⟩² = 0.52. Summed over the polar modes, α is 2.25, and with a mean phonon of 44 meV the length √(ħ/2mω) is 13.0 Å. The polaron is bound by 102 meV, and its mass is 0.80.", "Holes, at a point near k = (0.15, 0.15, 0): the conductivity mass is 1.8, and α uses ⟨√m⟩² = 2.7. Summed over the polar modes, α is 5.11, and with a mean phonon of 44 meV the length √(ħ/2mω) is 5.7 Å. The polaron is bound by 241 meV, and its mass is 57. With the band's anisotropy, the coupling is taken to add to the polaron's mass as α = 8.05 would in a round band. By direction and band, the masses run from about 0.64 to 8.3 or more, so one mass stands for them only roughly. The polaron's mass is unsure, since at so strong a coupling it rises steeply with any error in α, and the carrier may trap itself. None of these numbers for the holes counts as a value, since in r²SCAN another valley at a point near k = (0.21, 0, 0.5), or a flat stretch of the band, lies within 0.05 eV of their edge, and the model leaves that out."]}, "run_times": {"this_property": ["Our DFT code, r²SCAN DFPT Γ-point phonons, permittivity and Born charges with their ground state (6 atoms, 96 k-points, 384-point k-mesh for the field's response in a reduced basis, 864-point k-mesh for the sum of the electric susceptibility): 1.7 min on 4 vCPUs (Intel Xeon 6975P-C).", "Our DFT code, r²SCAN single point with band energies, 4 runs (6 atoms, 96 k-points): from 4 s (bands at 13 k-points) to 7 s (bands at 92 k-points) on 4 vCPUs (AMD EPYC), summing to 22 s.", "Together these used 8.3 vCPU-minutes."]}}